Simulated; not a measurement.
{"formula": "Y2GaSe", "space_group": "Cmcm", "property": "orbital make-up of the electronic states", "method": {"name": "r²SCAN, with Löwdin's projections of the states", "program": "our DFT code", "known_error": "In our tests on 61 crystals, our DFT code and VASP agreed within 0.05 eV on a centre and 1 point on a share nine times in ten, but another choice of orbitals often changes a share by 10 to 60% of itself, and typically moves a centre by 0.1 eV, or by 0.3 for an early metal's d and 0.7 for a metal's p."}, "notes": ["Our DFT code projects the states on free atoms' orbitals, made orthogonal by Löwdin's method, and our own script averages over energy, so counts and shares are approximate.", "A shell's centre is the mean energy of the middle 80% of its filled states, over all its element's atoms, and its marks are the means around their 10% and 90% points. Its count includes its share of the bonds, so a formally empty shell has one too.", "Energies are from the Fermi level, and states are counted down to −17 eV. A shell may have gaps between its marks, so its centre is a mean and needn't be a level. Weight in a distant band can pull a mark far out, and the centre too.", "Densities of states are of both spins, and are converged to about 5%, except beside narrow peaks and in dips. Those at the Fermi level are averaged over about 0.1 eV, so beside a steep edge they take in its tail.", "The rest of the states lies in shells that aren't named, such as most elements' outer s, or in no orbital, as between the atoms. Most metals' empty p shells aren't projected on, so their neighbours' counts and shares take in part of that weight.", "The d shell of Y is wide enough to take in part of the neighbours' states, so its weight in the filled states and at the Fermi level can be too high.", "These states are calculated without spin–orbit coupling, which would split Se 4p."], "values": {"filled_shells": {"Y 4d": {"electrons_per_atom": 2.0, "centre_eV": -2.55, "lower_mark_eV": null, "upper_mark_eV": -0.3}, "Ga 4s": {"electrons_per_atom": 1.1, "centre_eV": -6.22, "lower_mark_eV": -8.1, "upper_mark_eV": -3.6}, "Ga 4p": {"electrons_per_atom": 2.4, "centre_eV": -1.87, "lower_mark_eV": -5.6, "upper_mark_eV": -0.5}, "Se 4p": {"electrons_per_atom": 4.6, "centre_eV": -4.82, "lower_mark_eV": -5.9, "upper_mark_eV": -3.8}}, "states_at_the_fermi_level_per_eV_per_atom": 0.39, "mean_states_per_eV_per_atom_in_ranges_from_the_fermi_level": {"−1.5 to 0 eV": 0.57, "−0.3 to 0 eV": 0.48, "0 to 0.3 eV": 0.37, "0 to 1.5 eV": 0.51}, "shares_at_the_fermi_level_percent": {"Y 4d": 75, "Ga 4p": 16, "Se 4p": 3, "Ga 4s": 1, "the rest": 5}, "states_at_the_fermi_level_per_eV_per_atom_of_its_element": {"Y 4d": 0.58, "Ga 4s": 0.012, "Ga 4p": 0.25, "Se 4p": 0.049}}, "structure": {"cell": {"a": 4.238, "b": 22.294, "c": 4.04}, "sites": [["Y", "4c", 0, 0.0654, 0.25], ["Y", "4c", 0, 0.3224, 0.25], ["Ga", "4c", 0, 0.461, 0.25], ["Se", "4c", 0, 0.1926, 0.25]], "relaxed_in": "r²SCAN", "starting_structure": "a calculated one from the Alexandria database"}, "ground_state": {"method": "r²SCAN", "program": "our DFT code", "energy_above_hull_meV_per_atom": 0, "magnetic_order": "none"}, "notes_on_the_results": {"notes": ["Part of Y 4d lies far down, among the s bands, which pull its lower mark down to −7.8 eV, so that isn't given as a value.", "Within 1.5 eV of the Fermi level the density of states, per eV and atom and averaged over about 0.1 eV, is highest (0.73) at −1.30 eV. It stays above half of that from −1.88 to +0.03 eV, which reaches beyond those 1.5 eV. Within 1.5 eV of the Fermi level it is lowest (0.33) at +0.10 eV."]}, "run_times": {"this_property": ["Our DFT code, r²SCAN single point with density of states (8 atoms, 9×9×9 k-mesh, 16×16×16 k-mesh for the density of states): 42 s on 16 vCPUs (AMD EPYC)."]}}